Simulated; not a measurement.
{"fragment": "BC", "formula": "BC", "face": "Ru(0001)", "about": "Part of a survey of atoms and small clusters of C, B, Si and P, some with N or O, which a precursor or co-reactant might leave in the thermal atomic layer deposition of Ru on itself. The slab was cut from the crystal at rev-vdW-DF2's lattice (a = 2.711, c = 4.276 Å), and is 6.4 Å thick, with its lowest 50% of atoms held. In rev-vdW-DF2's tests of this slab with Cl, CO and an adatom, a finer k-mesh than the energies' moved an energy of adsorption by up to 0.01 eV (0.5%), a wider cell (where the site was the same) by 0.01 eV (0.6%), and more held layers by 0.07 eV (3.3%), where the percentages are of those energies' mean size.", "method": "Plane-wave PAW DFT. rev-vdW-DF2 made the structures and vibrations, from starts that learned potentials proposed, and r²SCAN+rVV10, optB88-vdW and RPBE are single points on those structures. optB88-vdW is close kin to rev-vdW-DF2, so their agreement shows little, and RPBE has no dispersion, so it binds large fragments too weakly. A star marks what is adsorbed. Each fragment is alone in its cell on a clean face, where a film that grows is crowded and rough. Energies are electronic, with no zero-point energy unless they say so. The slab is Ru64, with its lowest 32 atoms held, in a cell of 1.02 nm² by 20 Å, with a dipole correction. Its k-mesh is 2×2 shifted for structures and 3×3 shifted for energies, which are extrapolated from a Gaussian smearing of 0.2 eV. Each energy had a search for lower electronic states. rev-vdW-DF2's also tested for a magnet, and the other methods have spin only where it found one. Free molecules and solids were relaxed in rev-vdW-DF2 too, in cells and meshes of their own, and each method has one cutoff for them and the slab. Atoms count as bonded within 1.22 times the sum of their covalent radii plus 0.1 Å, and hollows of different stacking aren't told apart. Wavenumbers are with the slab held still, so by the reduced mass the stretch of a bond to one of its atoms is too low, by up to about half where that atom is much the lighter.", "search": "The learned potential PET-MAD relaxed 40 starts, which were made by docking it at random sites. It then tried 16 changes to the lowest. Another learned potential relaxed 48 more starts. DFT relaxed 2 of the proposed structures.", "known_errors": ["Against 9 binding energies of H, O and small molecules on Ru, Rh and Ir, derived from measurements, the mean absolute error was 0.33 eV (29% of the mean size) in rev-vdW-DF2, 0.49 (43%) in r²SCAN+rVV10, 0.33 (29%) in optB88-vdW and 0.29 (25%) in RPBE. In rev-vdW-DF2, all of them were too strong. RPBE's error is mostly that of NH₃ and two alkanes, which it binds too weakly or not at all. In rev-vdW-DF2, 7 differences between them of over 0.2 eV (0.61 on average) were 25% off, and 100% had the right sign. So rev-vdW-DF2 missed our pass mark (0.2 eV and 25%, with differences under 50% off and 85% right in sign). Trends between faces are barely tested. No measured case had a halogen, a precursor or a large ligand, or was on Mo or a compound.", "No measured case had B, Si, P, a bare cluster or a C–C scission, and the error in an energy of formation grows with each atom.", "A random 75 early fragments were searched again, about three times as hard and from another seed. In rev-vdW-DF2 that found a state over 0.1 eV lower (3% of a mean formation energy) in 6 of them, by at most 0.8 eV. The larger ones among them had had about 50 to 65 starts on PET-MAD, where later ones have 112."], "formation_energy_eV": {"reaction": "BH3(g) + CH4(g) → BC* + 3.5 H2(g)", "rev-vdW-DF2": 0.05, "r²SCAN+rVV10": 0.07, "optB88-vdW": 0.26, "RPBE": 0.67, "range": "0.62 eV, 236% of their mean size (0.21 eV without RPBE)", "signs": "agree"}, "in_rev-vdW-DF2": {"bonded": "B to 3 Ru; C to 3 Ru", "bonds_to_the_slab_Å": {"B1–Ru(s)": [2.06, 2.15, 2.15], "C2–Ru(s)": [1.97, 2.06, 2.07]}, "own_bonds_Å": {"B1–C2": 1.52}, "bader_charge_e": -0.64, "bader_charges_e": {"B1": 0.6, "C2": -1.24}, "work_function_eV": {"clean": 5.3, "with_it": 5.37}, "d_band_centre_of_the_bonded_atoms_when_clean_eV": -1.46, "largest_move_of_a_slab_atom_Å": 0.16, "wavenumbers_cm-1": "384 395 408 474 559 1019", "poses_and_their_eV_above_it_on_the_structures_mesh": [["B to 3 Ru; C to 3 Ru", 0.0], ["B to 3 Ru; C to 3 Ru", 0.12]], "structure_Å": "B1 0.00 0.00 1.42; C2 0.00 1.51 1.23; Ru(s) 0.00 -1.59 0.11; Ru(s) -1.50 0.71 0.05; Ru(s) 1.50 0.71 0.05; Ru(s) 0.00 3.14 0.11"}, "run_times": ["a search for a fragment's poses with the learned potential PET-MAD (66 atoms): 87 s on 16 vCPUs (AMD EPYC).", "relaxations with a learned potential, and not DFT (66 atoms): 6 s on one shared H100.", "rev-vdW-DF2 relaxation of a slab, 3 runs (64 to 66 atoms): 29 to 144 s each on 16 vCPUs (AMD EPYC, Intel Xeon).", "rev-vdW-DF2 single point on a slab, with a search for lower electronic states, 3 runs (64 to 66 atoms): 18 to 286 s each on 16 vCPUs (AMD EPYC, Intel Xeon).", "r²SCAN+rVV10 single point on a slab, with a search for lower electronic states, 2 runs (64 to 66 atoms): 89 to 102 s each on 16 vCPUs (AMD EPYC).", "optB88-vdW single point on a slab, with a search for lower electronic states, 2 runs (64 to 66 atoms): 27 to 50 s each on 16 vCPUs (AMD EPYC).", "RPBE single point on a slab, with a search for lower electronic states, 2 runs (64 to 66 atoms): 27 to 42 s each on 16 vCPUs (AMD EPYC).", "rev-vdW-DF2 force constants of an adsorbate by finite differences in the DFT code (66 atoms): 327 s on 16 vCPUs (AMD EPYC)."]}